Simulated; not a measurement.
{"formula": "CaYRh2Zn", "space_group": "Imm2", "property": "surface energy and work function", "of": {"face": "(0 1 1)", "terminations": ["Rh, with Ca at 0.14 Å beneath it as cut", "Zn, with Rh at 1.27 Å and Y at 1.45 Å beneath it as cut"]}, "method": {"name": "r²SCAN on a slab", "program": "dft", "known_error": "In our r²SCAN tests, work functions were 0.2 eV too low on average and up to 0.7 (37 faces of 16 crystals), and five elements' mean surface energies within 21% of measurement; compounds' are untested."}, "notes": ["The surface stress is rough: in our test on one face of a metal, it went from 0.8 to 1.9 N/m with the mesh and the thickness.", "The cut breaks 14.5 Ca–Zn (3.18 to 3.39 Å), 9.6 Ca–Y (3.64 Å), 9.6 Rh–Zn (2.55 Å), 4.8 Ca–Rh (2.90 Å), 4.8 Rh–Rh (3.08 Å), 4.8 Y–Rh (2.95 Å) and 4.8 Y–Zn (3.34 Å) bonds per nm², for the two new faces together.", "The slab's two sides differ, so its energy and stress are their means, and any pair of numbers is in the order of the terminations.", "The slab is bare and stoichiometric. A learned potential (PET-OMat) chose its cut and starting positions, from which r²SCAN relaxed it, with its middle held. A reconstruction may have been missed, and no other thickness was tried."], "structure": {"cell": {"a": 4.076, "b": 5.818, "c": 8.354}, "sites": [["Ca", "2a", 0, 0, 0], ["Y", "2a", 0, 0, 0.4048], ["Rh", "4d", 0, 0.2647, 0.7061], ["Zn", "2b", 0, 0.5, 0.2073]], "relaxed_in": "r²SCAN", "starting_structure": "a calculated one from the Open Quantum Materials Database", "slab": {"atoms": 15, "thickness_A": 14.3, "surface_cell": {"a": 4.08, "b": 5.48, "gamma": 68.2}}}, "values": {"mean_surface_energy_J_per_m2": 1.21, "work_function_eV": [2.88, 4.11], "mean_tensile_surface_stress_averaged_over_directions_N_per_m": 0.8, "outer_atoms_move_out_from_slab_middle_A": [{"Rh": -0.27}, {"Zn": -0.15}]}, "ground_state": {"method": "r²SCAN", "program": "dft", "energy_above_hull_meV_per_atom": 0, "magnetic_order": "none"}, "notes_on_the_results": {"notes": ["Another cut of this face gives 1.26 J/m², as the mean of its two sides."]}, "run_times": {"this_property": ["The learned potential PET-OMat, first guess at the structure, which DFT may not use (5 atoms): 11 s on 4 vCPUs (AMD EPYC).", "The learned potential PET-OMat, screening and relaxations of candidate slabs, 3 runs (at most 112 atoms): from 25 s (1 face) to 98 s (12 faces) on 16 vCPUs (AMD EPYC), summing to 2.5 min.", "r²SCAN relaxation in a fixed cell, 5 runs (cell with vacuum): from 27 s (15 atoms, 81 k-points, 4 steps) to 2.0 min (30 atoms, 36 k-points, 5 steps) on 16 vCPUs (Intel Xeon), summing to 5.1 min.", "r²SCAN single point, 7 runs: from 19 s (5 atoms, 14×14×14 k-mesh) to 2.2 min (30 atoms, 84 k-points, cell with vacuum) on 16 vCPUs (Intel Xeon), summing to 7.4 min.", "r²SCAN single point, 2 runs (5 atoms): 57 s (1,800 k-points) and 2.6 min (2,240 k-points) on 4 vCPUs (Intel Xeon).", "Together these used 4.3 vCPU-hours.", "These runs were for 5 cuts of its faces together."]}}